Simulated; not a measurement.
{"formula": "C18H10CrN2O6", "space_group": "P-1", "property": "orbital make-up of the electronic states", "method": {"name": "r²SCAN+rVV10, with Löwdin's projections of the states", "program": "our DFT code", "known_error": "In our tests on 61 crystals, our DFT code and VASP agreed within 0.05 eV on a centre and 1 point on a share nine times in ten, but another choice of orbitals often changes a share by 10 to 60% of itself, and typically moves a centre by 0.1 eV, or by 0.3 for an early metal's d and 0.7 for a metal's p."}, "notes": ["Our DFT code projects the states on free atoms' orbitals, made orthogonal by Löwdin's method, and our own script averages over energy, so counts and shares are approximate.", "A shell's centre is the mean energy of the middle 80% of its filled states, over all its element's atoms, and its marks are the means around their 10% and 90% points. Its count includes its share of the bonds, so a formally empty shell has one too.", "Energies are from the valence-band top, and states are counted down to −12 eV. A shell may have gaps between its marks, so its centre is a mean and needn't be a level. Weight in a distant band can pull a mark far out, and the centre too.", "The shares of the highest filled and the lowest empty state are means over any states that are degenerate with them. Those within 0.3 eV can differ, since a flatter band nearby can outweigh that state.", "The rest of the states lies in shells that aren't named, such as most elements' outer s, or in no orbital, as between the atoms. Most metals' empty p shells aren't projected on, so their neighbours' counts and shares take in part of that weight."], "caution": "Some of these results are doubtful; see the notes after them.", "values": {"filled_shells": {"N 2p": {"electrons_per_atom": 3.0, "centre_eV": -6.68, "lower_mark_eV": -11.1, "upper_mark_eV": -1.6}, "H 1s": {"electrons_per_atom": 0.7, "centre_eV": -6.04, "lower_mark_eV": -9.9, "upper_mark_eV": -3.5}, "Cr 3d": {"electrons_per_atom": 5.4, "centre_eV": -1.72, "lower_mark_eV": -6.1, "upper_mark_eV": 0.0}, "C 2p": {"electrons_per_atom": 2.5, "centre_eV": -5.3, "lower_mark_eV": -9.1, "upper_mark_eV": -1.6}, "O 2p": {"electrons_per_atom": 4.4, "centre_eV": -5.99, "lower_mark_eV": -8.9, "upper_mark_eV": -2.2}}, "shares_within_0.3_eV_of_the_valence_band_top_percent": {"Cr 3d": 57, "O 2p": 20, "C 2p": 19, "N 2p": 2, "the rest": 2}, "shares_within_0.3_eV_of_the_conduction_band_bottom_percent": {"C 2p": 78, "O 2p": 12, "Cr 3d": 3, "N 2p": 3, "H 1s": 2, "the rest": 3}, "shares_of_the_highest_filled_state_percent": {"Cr 3d": 56, "O 2p": 20, "C 2p": 19, "N 2p": 4, "the rest": 1}, "shares_of_the_lowest_empty_state_percent": {"C 2p": 79, "O 2p": 12, "N 2p": 3, "H 1s": 2, "Cr 3d": 2, "the rest": 3}}, "structure": {"cell": {"a": 8.963, "b": 9.342, "c": 9.79, "alpha": 94.34, "beta": 92.75, "gamma": 98.84}, "sites": [["N", "2i", 0.1557, 0.2243, 0.2945], ["N", "2i", 0.1795, 0.1421, 0.403], ["H", "2i", 0.0699, 0.6579, 0.4831], ["H", "2i", 0.077, 0.6428, 0.842], ["H", "2i", 0.0728, 0.5164, 0.6981], ["H", "2i", 0.0861, 0.4877, 0.2], ["H", "2i", 0.3125, 0.7722, 0.2607], ["H", "2i", 0.3011, 0.0455, 0.6323], ["H", "2i", 0.326, 0.9775, 0.1512], ["H", "2i", 0.4051, 0.5881, 0.3941], ["H", "2i", 0.3903, 0.8591, 0.7653], ["H", "2i", 0.4413, 0.6289, 0.6482], ["Cr", "2i", 0.2422, 0.2466, 0.9819], ["C", "2i", -0.0047, 0.4172, 0.2429], ["C", "2i", 0.0105, 0.2901, 0.461], ["C", "2i", 0.0415, 0.2765, 0.9448], ["C", "2i", 0.0518, 0.3156, 0.333], ["C", "2i", 0.0822, 0.1746, 0.5106], ["C", "2i", 0.1757, 0.0538, 0.9082], ["C", "2i", 0.2112, 0.1698, 0.176], ["C", "2i", 0.249, 0.0291, 0.3544], ["C", "2i", 0.2687, 0.0461, 0.2168], ["C", "2i", 0.2845, 0.3195, 0.8147], ["C", "2i", 0.2996, 0.922, 0.4374], ["C", "2i", 0.3137, 0.4293, 0.0739], ["C", "2i", 0.3308, 0.7921, 0.371], ["C", "2i", 0.3231, 0.9454, 0.5802], ["C", "2i", 0.3818, 0.6878, 0.4466], ["C", "2i", 0.374, 0.8403, 0.6549], ["C", "2i", 0.403, 0.7113, 0.589], ["C", "2i", 0.439, 0.2021, 0.993], ["O", "2i", 0.0798, 0.7105, 0.0899], ["O", "2i", 0.0706, 0.1137, 0.6152], ["O", "2i", 0.136, 0.9355, 0.8661], ["O", "2i", 0.3113, 0.37, 0.7128], ["O", "2i", 0.3647, 0.5387, 0.1324], ["O", "2i", 0.4407, 0.8271, 1.0055]], "relaxed_in": "r²SCAN+rVV10", "starting_structure": "a measured one from the Crystallography Open Database"}, "ground_state": {"method": "r²SCAN+rVV10", "program": "our DFT code", "energy_above_hull_meV_per_atom": 376, "magnetic_order": "none"}, "notes_on_the_results": {"notes": ["What a shell has below the lowest energy that is counted, as in the 2s bands of N, O and F, is left out, so its count can be short. That limit may run through a band here, so the marks and centres of N 2p may depend on it.", "The remaining notes are on the crystal's structure and ground state.", "Its volume ends 7% smaller than in the measured structure from which it began. The calculation leaves out thermal and zero-point expansion.", "In our tests on crystals of molecules, so narrow a gap in r²SCAN+rVV10 was typically 25 to 40% narrower than HSE06's."]}, "run_times": {"this_property": ["Our DFT code, r²SCAN+rVV10 single point with density of states (74 atoms, 3×3×3 k-mesh, 252-point k-mesh for the density of states): 5.2 min on 16 vCPUs (Intel Xeon)."]}}